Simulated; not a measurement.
{"formula": "Ba(OH)I", "space_group": "Pnma", "property": "spin–orbit splittings at the band edges", "method": {"name": "r²SCAN with spin–orbit coupling", "program": "dft", "known_error": "In our tests on 11 semiconductors with no atom heavier than tellurium, r²SCAN's split-off energies were typically 5% under the measured ones (in Carrier and Wei, arXiv:cond-mat/0403409), while its gaps are usually too narrow, and its spin splittings have had only one test against measurement (Sakano et al., arXiv:1205.3005)."}, "notes": ["The bands, and so the gap, were made self-consistent with spin–orbit coupling, with no atom moved.", "The crystal has an inversion, which with time reversal keeps every level twofold, so no band's spins are split.", "The remaining notes are on the crystal's structure and ground state.", "The gap in r²SCAN+rVV10 is typically 20 to 30% too narrow, by our tests.", "With spin–orbit coupling a gap in r²SCAN+rVV10 is usually too narrow, so it needn't be nearer the real one than the gap without."], "values": {"r²SCAN_gap_without_the_coupling_eV": 4.78, "r²SCAN_gap_with_the_coupling_eV": 4.49, "valence_top_at": "Γ", "conduction_bottom_at": "Γ", "valence_spin_splitting_meV": 0, "valence_spin_splitting_coefficient_α_eV_Å": 0, "conduction_spin_splitting_meV": 0, "conduction_spin_splitting_coefficient_α_eV_Å": 0}, "structure": {"cell": {"a": 7.981, "b": 4.481, "c": 11.002}, "sites": [["Ba", "4c", 0.1884, 0.25, 0.0813], ["O", "4c", 0.3676, 0.25, 0.4646], ["H", "4c", 0.285, 0.25, 0.4005], ["I", "4c", 0.4695, 0.25, 0.8195]], "relaxed_in": "r²SCAN+rVV10", "starting_structure": "a calculated one from the Materials Project"}, "ground_state": {"method": "r²SCAN+rVV10", "program": "dft", "energy_above_hull_meV_per_atom": 0, "magnetic_order": "none"}, "notes_on_the_results": {"notes": ["Without the coupling, neither edge is a threefold level that lies clear of the other bands, so no split-off energy is given."]}, "run_times": {"this_property": ["r²SCAN single point, 2 runs (16 atoms): 10 s (30 k-points) and 23 s (108 k-points) on 4 vCPUs (AMD EPYC).", "r²SCAN single point with band energies (16 atoms, 30 k-points, bands at 66 k-points): 23 s on 16 vCPUs (Intel Xeon).", "r²SCAN single point with band energies, 2 runs (16 atoms, 30 k-points): 13 s (bands at 6 k-points) and 14 s (bands at 9 k-points) on 4 vCPUs (AMD EPYC).", "r²SCAN+SOC single point with band energies (16 atoms, 30 k-points, with a search for the band edges over many further k-points): 22 s on 16 vCPUs (AMD EPYC).", "Together these used 16 vCPU-minutes."]}}